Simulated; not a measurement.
{"formula": "Na4(SeO4)2·3H2O", "space_group": "Fdd2", "property": "spin–orbit splittings at the band edges", "method": {"name": "r²SCAN with spin–orbit coupling", "program": "dft", "known_error": "In our tests on 11 semiconductors with no atom heavier than tellurium, r²SCAN's split-off energies were typically 5% under the measured ones (in Carrier and Wei, arXiv:cond-mat/0403409), while its gaps are usually too narrow, and its spin splittings have had only one test against measurement (Sakano et al., arXiv:1205.3005)."}, "notes": ["The bands, and so the gap, were made self-consistent with spin–orbit coupling, with no atom moved.", "Coordinates of k are in the reciprocal axes of the conventional cell.", "The remaining notes are on the crystal's structure and ground state.", "The gap in r²SCAN is typically 20 to 30% too narrow, by our tests."], "values": {"r²SCAN_gap_without_the_coupling_eV": 4.66, "r²SCAN_gap_with_the_coupling_eV": 4.66, "valence_top_at": "near k = (0.5, 0.42, 0.25)", "conduction_bottom_at": "Γ", "valence_spin_splitting_meV": 2, "conduction_spin_splitting_meV": 0, "conduction_spin_splitting_coefficient_α_eV_Å": "under 0.05"}, "structure": {"cell": {"a": 8.61, "b": 35.125, "c": 6.745}, "sites": [["Na", "16b", 0.043, 0.2465, 0], ["Na", "16b", 0.0936, 0.3451, 0.8045], ["H", "16b", 0.0242, 0.0213, 0.4328], ["H", "16b", 0.0607, 0.1648, 0.7311], ["H", "16b", 0.0717, 0.1352, 0.8985], ["Se", "16b", 0.0109, 0.0619, 0.0634], ["O", "8a", 0, 0, 0.5228], ["O", "16b", 0.061, 0.3948, 0.5605], ["O", "16b", 0.1044, 0.0537, 0.2734], ["O", "16b", 0.1156, 0.2181, 0.2917], ["O", "16b", 0.1172, 0.3972, 0.0436], ["O", "16b", 0.1127, 0.3067, 0.1309]], "relaxed_in": "r²SCAN", "starting_structure": "a measured one from the Crystallography Open Database"}, "ground_state": {"method": "r²SCAN", "program": "dft", "energy_above_hull_meV_per_atom": 0, "magnetic_order": "none"}, "notes_on_the_results": {"notes": ["Without the coupling, neither edge is a threefold level that lies clear of the other bands, so no split-off energy is given.", "Spins at the valence edge: the band's two branches lie 2.3 meV apart. The edge is a valley away from the k-points at which time reversal makes them meet, so it has no linear coefficient.", "Spins at the conduction edge: the band's two branches lie within 1 meV of each other. Near Γ they have no splitting that is linear in k, or one with a coefficient under 0.05 eV Å."]}, "run_times": {"this_property": ["r²SCAN+SOC single point with band energies (46 atoms, 25 k-points, with a search for the band edges over many further k-points): 2.0 min on 16 vCPUs (AMD EPYC)."]}}